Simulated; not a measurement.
{"formula": "Ag2TiSiO5", "space_group": "P4/nmm", "property": "phonon spectrum", "method": {"name": "harmonic phonons by finite displacements in r²SCAN", "program": "The DFT code for the forces and phonopy 4.13 for the interpolation, with our own scripts for the force constants and sums", "known_error": "In our tests of r²SCAN on insulators without moments, the highest optical frequency at Γ, without any longitudinal shift, was typically 1.3% from the measured one (91 crystals) and the entropy at 298 K 1.2% (62), with nine in ten within about 6 and 4%, but one soft polar mode was 30% too low."}, "notes": ["The force constants are from frozen waves at 6 distinct wavevectors, on a superlattice that is at least 10 Å across.", "The LO–TO splitting is from Born charges and ε∞ found by perturbation theory with r²SCAN.", "The optical frequencies at Γ are without the shift of the longitudinal modes.", "The sums over the modes are given whether or not the crystal survives to each temperature, and leave out anharmonicity and thermal expansion.", "An instability between the calculated wavevectors could be missed, as could a weak one to a uniform strain.", "The Debye temperature is that of a Debye spectrum with the same mean frequency, and can lie far from the usual one, which rests on the sound waves.", "The dispersion's lines are in the reciprocal axes of the conventional cell, and run from Γ up to the wave that doubles the primitive cell. A point with * is interpolated, which is least sure for the lowest branches, and can make a real mode imaginary. At ζ = 0 the longitudinal modes have their shift for that direction.", "The remaining notes are on the crystal's structure and ground state.", "r²SCAN puts Cu's and Ag's filled d levels too high, so such a compound's gap is typically 0.8 to 1.5 eV too narrow, and can close."], "caution": "Some of these results are doubtful; see the notes after them.", "structure": {"origin_choice": 2, "cell": {"a": 6.473, "c": 5.462}, "sites": [["Ag", "4d", 0, 0, 0], ["Ti", "2c", 0.25, 0.25, 0.437], ["Si", "2b", 0.75, 0.25, 0.5], ["O", "2c", 0.25, 0.25, 0.7475], ["O", "8i", 0.25, 0.5427, 0.3303]], "relaxed_in": "r²SCAN", "starting_structure": "a calculated one from the Alexandria database"}, "values": {"has_imaginary_modes": null, "highest_frequency_cm-1": 1009, "optical_frequencies_at_gamma_cm-1": [3, 16, 24, 39, 39, 41, 41, 68, 68, 112, 115, 127, 127, 139, 139, 184, 187, 201, 201, 227, 227, 256, 256, 286, 302, 302, 325, 349, 372, 372, 387, 387, 425, 448, 496, 496, 516, 526, 526, 542, 601, 820, 828, 839, 860, 887, 887, 887, 887, 897, 962], "highest_longitudinal_frequency_at_gamma_cm-1": 1009, "frequencies_at_zone_boundary_cm-1": {"Z": [4, 15, 16, 27, 27, 41, 41, 49, 49, 56, 82, 82, 116, 127, 136, 149, 149, 169, 180, 180, 186, 196, 226, 226, 246, 246, 279, 289, 289, 308, 348, 388, 388, 394, 403, 403, 448, 492, 492, 519, 519, 520, 553, 631, 833, 838, 845, 859, 885, 885, 886, 886, 900, 1009], "R": [21, 21, 38, 38, 39, 39, 48, 48, 87, 87, 97, 97, 119, 119, 145, 145, 154, 154, 182, 182, 220, 220, 232, 232, 232, 232, 309, 309, 330, 330, 366, 366, 378, 378, 419, 419, 449, 449, 489, 489, 510, 510, 608, 608, 826, 826, 861, 861, 881, 881, 885, 885, 973, 973], "X": [22, 22, 34, 34, 45, 45, 52, 52, 55, 55, 89, 89, 128, 128, 168, 168, 172, 172, 177, 177, 196, 196, 222, 222, 239, 239, 311, 311, 341, 341, 359, 359, 391, 391, 415, 415, 480, 480, 486, 486, 516, 516, 587, 587, 824, 824, 858, 858, 884, 884, 886, 886, 979, 979], "M": [26, 26, 34, 34, 49, 49, 49, 49, 54, 54, 108, 108, 144, 144, 151, 151, 168, 168, 170, 170, 177, 177, 249, 249, 308, 308, 312, 312, 315, 315, 325, 325, 419, 419, 435, 435, 466, 466, 480, 480, 511, 511, 579, 579, 826, 826, 858, 858, 869, 869, 890, 890, 998, 998], "A": [30, 30, 36, 36, 40, 40, 41, 41, 86, 86, 98, 98, 110, 110, 124, 124, 172, 172, 181, 181, 189, 189, 271, 271, 312, 312, 312, 312, 316, 316, 330, 330, 408, 408, 427, 427, 439, 439, 463, 463, 516, 516, 601, 601, 826, 826, 858, 858, 878, 878, 887, 887, 985, 985]}, "dispersion_cm-1": {"(ζ, 0, 0)": {"ζ = 0": [0, 0, 0, 3, 16, 24, 39, 40, 41, 59, 67, 68, 112, 115, 127, 129, 139, 139, 184, 187, 201, 202, 227, 227, 256, 256, 286, 302, 312, 325, 349, 372, 387, 387, 425, 448, 480, 496, 503, 516, 526, 526, 542, 601, 820, 828, 839, 860, 887, 887, 887, 897, 962, 981], "ζ = 1/4*": [14, 17, 24, 28, 36, 40, 44, 57, 62, 63, 80, 85, 107, 126, 135, 136, 158, 162, 176, 178, 208, 210, 225, 231, 237, 264, 275, 303, 327, 333, 341, 369, 394, 396, 437, 444, 455, 478, 504, 506, 511, 523, 566, 598, 821, 827, 843, 868, 878, 887, 887, 894, 969, 982], "ζ = 1/2": [22, 22, 34, 34, 45, 45, 52, 52, 55, 55, 89, 89, 128, 128, 168, 168, 172, 172, 177, 177, 196, 196, 222, 222, 239, 239, 311, 311, 341, 341, 359, 359, 391, 391, 415, 415, 480, 480, 486, 486, 516, 516, 587, 587, 824, 824, 858, 858, 884, 884, 886, 886, 979, 979]}, "(ζ, ζ, 0)": {"ζ = 0": [0, 0, 0, 3, 16, 24, 39, 40, 41, 59, 67, 68, 112, 115, 127, 129, 139, 139, 184, 187, 201, 202, 227, 227, 256, 256, 286, 302, 312, 325, 349, 372, 387, 387, 425, 448, 480, 496, 503, 516, 526, 526, 542, 601, 820, 828, 839, 860, 887, 887, 887, 897, 962, 981], "ζ = 1/4*": [15, 21, 27, 30, 36, 44, 46, 56, 59, 69, 105, 106, 107, 115, 156, 158, 160, 164, 174, 174, 207, 219, 220, 223, 254, 257, 271, 302, 335, 337, 355, 356, 370, 423, 440, 441, 461, 483, 490, 504, 507, 512, 564, 595, 822, 827, 842, 872, 876, 881, 884, 893, 977, 989], "ζ = 1/2": [26, 26, 34, 34, 49, 49, 49, 49, 54, 54, 108, 108, 144, 144, 151, 151, 168, 168, 170, 170, 177, 177, 249, 249, 308, 308, 312, 312, 315, 315, 325, 325, 419, 419, 435, 435, 466, 466, 480, 480, 511, 511, 579, 579, 826, 826, 858, 858, 869, 869, 890, 890, 998, 998]}, "(0, 0, ζ)": {"ζ = 0": [0, 0, 0, 3, 16, 24, 39, 39, 41, 41, 68, 76, 112, 115, 127, 127, 139, 139, 187, 201, 201, 206, 227, 227, 256, 256, 297, 302, 302, 325, 349, 372, 372, 387, 387, 425, 448, 496, 496, 516, 526, 526, 542, 630, 828, 839, 848, 860, 887, 887, 887, 887, 897, 1009], "ζ = 1/4*": [3, 16, 18, 18, 39, 39, 41, 46, 46, 64, 86, 89, 107, 107, 114, 145, 145, 155, 186, 188, 188, 199, 231, 231, 248, 248, 288, 295, 295, 317, 348, 380, 380, 395, 395, 410, 448, 494, 494, 518, 522, 522, 548, 630, 830, 842, 843, 859, 886, 886, 886, 886, 899, 1009], "ζ = 1/2": [4, 15, 16, 27, 27, 41, 41, 49, 49, 56, 82, 82, 116, 127, 136, 149, 149, 169, 180, 180, 186, 196, 226, 226, 246, 246, 279, 289, 289, 308, 348, 388, 388, 394, 403, 403, 448, 492, 492, 519, 519, 520, 553, 631, 833, 838, 845, 859, 885, 885, 886, 886, 900, 1009]}}, "density_of_states": {"bin_width_cm-1": 100, "percent_of_modes": [21, 18, 11, 12, 12, 7, 1, 0, 15, 4, 0]}, "mean_frequency_cm-1": 366, "mean_frequency_by_element_cm-1": {"Ag": 67, "Ti": 338, "Si": 569, "O": 451}, "debye_temperature_of_the_mean_frequency_K": 703, "widest_gap_cm-1": 189, "branch_groups": [{"branches": 42, "range_cm-1": [0, 526], "kinetic_energy_percent": {"O": 51, "Ag": 29, "Ti": 12}}, {"branches": 2, "range_cm-1": [542, 631], "kinetic_energy_percent": {"O": 70, "Si": 22}}, {"branches": 10, "range_cm-1": [820, 1009], "kinetic_energy_percent": {"O": 70, "Si": 24}}], "zero_point_energy_meV_per_atom": 68.1, "vibrational_free_energy_meV_per_atom": {"50 K": 67, "100 K": 63, "200 K": 48, "298 K": 25, "600 K": -81, "1000 K": -275}, "vibrational_entropy_J_per_K_mol_atoms": {"50 K": 5.0, "100 K": 10.3, "200 K": 19.0, "298 K": 25.8, "600 K": 40.4, "1000 K": 52.4}, "isochoric_heat_capacity_J_per_K_mol_atoms": {"50 K": 5.7, "100 K": 9.9, "200 K": 15.4, "298 K": 18.6, "600 K": 22.7, "1000 K": 24.1}, "isochoric_specific_heat_at_298_K_J_per_g_K": 0.451, "mean_on_site_force_constant_N_per_m": {"Ag": 48, "Ti": 456, "Si": 685, "O": 262}, "rms_displacement_along_one_axis_at_298_K_Å": null, "rms_displacement_along_one_axis_at_0_K_Å": null, "rms_displacement_by_axis_at_298_K_Å": null}, "ground_state": {"method": "r²SCAN", "program": "dft", "energy_above_hull_meV_per_atom": 37, "magnetic_order": "none"}, "notes_on_the_results": {"notes": ["The mode of 3 cm⁻¹ at Γ is within the calculation's noise of zero, and so might be imaginary.", "The zone's boundary is listed only where a wave doubles the cell. The softest mode there has 100% of its kinetic energy on Ag. Ag moves furthest.", "A mode at Γ or on the zone's boundary is too soft, beside the calculation's noise, to be sure of its frequency or that it's real, so the displacements are unsettled and may be far off, and the sums at 50 to 200 K are less sure than the rest."]}, "run_times": {"this_property": ["r²SCAN single point (18 atoms, 128 k-points): 24 s on 4 vCPUs (Intel Xeon).", "r²SCAN single point, 44 runs: from 8 s (18 atoms, 128 k-points) to 73 s (36 atoms, 4×4×4 k-mesh) on 16 vCPUs, summing to 24 min.", "r²SCAN DFPT permittivity and Born charges with their ground state (18 atoms, 72 k-points, further k-points of its own for the field's response): 21 s on 16 vCPUs (AMD EPYC).", "phonopy, phonon spectrum and thermal properties from given force constants (18 atoms): 6 s on 4 vCPUs (Intel Xeon).", "phonopy, phonon density of states from given force constants (18 atoms): 2 s on 4 vCPUs (Intel Xeon).", "phonopy, phonon dispersion from given force constants (18 atoms): 2 s on 4 vCPUs (Intel Xeon).", "Together these used 6.5 vCPU-hours."]}}